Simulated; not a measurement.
{"formula": "CuFe2S3", "space_group": "Pnma", "property": "relaxed structure and ground state", "method": {"name": "HSEsol", "program": "dft", "in_general": "The crystal is relaxed with density functional theory in a plane-wave PAW code, using HSEsol, a hybrid of PBEsol with a quarter of exact exchange at short range, with spin. DFT starts from a learned potential's guess (PET-MAD or PET-OMat) where that lies near the starting structure, and from the starting structure too where the guess goes far. A few collinear magnetic orders are tried wherever a moment survives, and the relaxation keeps the starting symmetry unless such an order lowers it. All this is at 0 K, for perfectly ordered crystals, without zero-point energy, spin–orbit coupling, a Hubbard U or long-range dispersion forces. Here r²SCAN relaxes each crystal first and searches its magnetic orders. HSEsol then relaxes it again on a coarser k-mesh, and its energy is corrected to the usual mesh by the change that r²SCAN shows between the two. In HSE06, where we tested it, that leaves an error of about 2 meV per atom in an insulator, and up to 20 in a metal. Where both functionals give a crystal no moments and a gap of over 0.15 eV, and r²SCAN shows that the coarser mesh displaces its structure, that is corrected in the same way.", "caveats": ["HSEsol keeps HSE06's screening length, which HSE06's authors chose partly by its agreement with 13 solids' measured band gaps, and this crystal may have been among them."]}, "caution": "Some of these results are doubtful; see the notes after them.", "structure": {"cell": {"a": 6.221, "b": 11.063, "c": 6.449}, "sites": [["Cu", "4c", 0.1226, 0.25, 0.0835], ["Fe", "8d", 0.135, 0.0859, 0.5828], ["S", "4c", 0.2579, 0.25, 0.4122], ["S", "8d", 0.2331, 0.586, 0.4119]], "relaxed_in": "HSEsol", "starting_structure": "a measured one from the Crystallography Open Database", "before_relaxation": {"space_group": "Pnma", "cell": {"a": 6.22, "b": 11.1, "c": 6.46}, "sites": [["Cu", "4c", 0.1227, 0.25, 0.0836], ["Fe", "8d", 0.1366, 0.0871, 0.5852], ["S", "4c", 0.2577, 0.25, 0.4143], ["S", "8d", 0.233, 0.5846, 0.4116]]}}, "values": {"volume_Å3_per_atom": 18.49, "density_g_per_cm3": 4.06, "formation_energy_eV_per_atom": -0.636, "band_gap_eV": 1.77, "least_direct_gap_eV": 1.96, "magnetic_order": "antiferromagnetic", "net_spin_moment_μB_per_formula_unit": 0.0, "largest_atomic_spin_moment_μB": 3.5}, "measured": ["Measured at an unlisted temperature: a = 6.220 Å, b = 11.100 Å and c = 6.460 Å (McCammon et al., American Mineralogist 77, 937, 1992; COD 9001495). The relaxed volume is 0.5% smaller. In the measured cell, the relaxed fractional coordinates put every atom within 0.03 Å of its measured place."], "notes_on_the_results": {"notes": ["Relaxed CuFe₂S₃: space group Pnma, 24 atoms in the primitive cell, 18.49 Å³ per atom, 4.06 g/cm³", "Neighbours: Cu has 4 S (1 at 2.27, 1 at 2.28 and 2 at 2.31 Å) [CuS₄ tetrahedron, angles 104 to 113°]. Fe has 4 S (1 at 2.26, 2 at 2.28 and 1 at 2.29 Å) and 1 Fe at 2.75 Å [FeS₄ tetrahedron]. S1 has 2 Fe at 2.26 Å and 2 Cu at 2.27 and 2.28 Å. S2 has 3 Fe (2 at 2.28 and 1 at 2.29 Å) and 1 Cu at 2.31 Å. The shortest Cu–Fe distance is 3.69 Å and Cu–Cu 3.78 Å.", "Formation energy: −0.636 eV per atom, from fcc Cu (space group Fm-3m), ferromagnetic bcc Fe (space group Im-3m) and orthorhombic S₈ (space group Fddd).", "Magnetism: antiferromagnetic, with no net moment. Spins are parallel out to 2.75 Å, and opposed in all of the Fe–Fe pairs at 3.63 Å and in all at 3.78 Å. The moments within atomic spheres, whose radii are about 0.4 of each atom's shortest bond and so grow with it, are Fe ±3.50, S2 ±0.07 μB. r²SCAN searched the magnetic orders from 36 collinear starts, and its best with opposed spins was then relaxed in HSEsol, as were parallel spins. In HSEsol it lies 285 meV per Fe below them. On HSEsol's own k-mesh, which can miss the band edges, the parallel state's gap is 0.39 eV, against this one's 1.77. In r²SCAN itself, the best order with opposed spins lies 380 meV per Fe below parallel spins. The parallel state has little or no gap there.", "r²SCAN had relaxed the crystal to 18.38 Å³ per atom.", "In our tests HSE06 gave gaps of over 1 eV to several magnetic chalcogenides of V to Ni that may really be metals. So this one's gap may be false too, and its energy and structure are less sure than usual.", "Band gap (HSEsol): 1.77 eV, indirect, from a point near k = (0, 0, 0.33) to the zone-boundary point k = (0.5, 0.5, 0.5). The least direct gap is 1.96 eV, at the zone-boundary point k = (0, 0.5, 0.5). On this structure r²SCAN's gap is 0.82 eV, and direct. Here k is in the reciprocal axes of the conventional cell."], "on_the_method": {"caveats": ["In our tests HSE06 gave gaps of over 1 eV to several magnetic chalcogenides of V to Ni that may really be metals. So this one's gap may be false too, and its energy and structure are less sure than usual."]}}, "run_times": {"this_calculation": ["r²SCAN single point, 4 runs (24 atoms): from 26 s (72 k-points, light settings) to 68 s (18 k-points, spin-polarised) on 4 vCPUs, summing to 2.6 min.", "r²SCAN single point, 38 runs (spin-polarised): from 19 s to 2.7 min (both of those: 24 atoms, 72 k-points, light settings) on 16 vCPUs, summing to 41 min.", "r²SCAN relaxation, 3 runs (24 atoms, spin-polarised): from 26 s (48 k-points, 5 steps) to 41 s (48 k-points, 6 steps) on 16 vCPUs (AMD EPYC), summing to 98 s.", "r²SCAN single point, 3 runs (24 atoms, 72 k-points, spin-polarised, light settings): 57 s to 1.8 min each on 16 vCPUs, summing to 3.7 min.", "HSEsol single point, 4 runs (24 atoms, 18 k-points, spin-polarised): 5.7 to 22 min each on 16 vCPUs (AMD EPYC), summing to 45 min.", "PBEsol+U single point, 3 runs (24 atoms, 8 k-points, spin-polarised): 10 to 17 s each on 4 vCPUs (AMD EPYC), summing to 39 s.", "PBEsol+U search for the lowest filling of the orbitals (24 atoms, 8 k-points, spin-polarised, light settings): 1.7 min on 4 vCPUs (AMD EPYC).", "HSEsol relaxation, 2 runs (24 atoms, 18 k-points, spin-polarised): 24 min (5 steps) and 28 min (4 steps) on 16 vCPUs (AMD EPYC).", "r²SCAN single point with band energies, 3 runs (24 atoms, 90 k-points, spin-polarised): from 22 s (bands at 10 k-points) to 58 s (bands at 119 k-points) on 16 vCPUs (AMD EPYC), summing to 2.3 min.", "HSEsol single point with band energies (24 atoms, 18 k-points, bands at 4 k-points, spin-polarised): 6.7 min on 16 vCPUs (AMD EPYC).", "Together these used 41 vCPU-hours."]}}